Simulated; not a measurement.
{"formula": "ZrNb3", "space_group": "Immm", "property": "relaxed structure and formation energy", "method": {"name": "r²SCAN", "program": "dft", "known_error": "On alloys and other crystals with few anions or none in our tests, it missed measured formation enthalpies by 0.05 eV per atom and volumes by 1.5% on average. Its competing phases and elements may have used any of our builds. Put on one zero, their energies agreed within 0.13 meV per atom in nine of ten, but about one magnetic run in fifty ended in another state."}, "notes": ["A learned potential took the relaxation's first steps, and DFT finished it. No distortion of lower symmetry was looked for, except any that an order of spins or orbitals brings, so the crystal may be unstable against one.", "The hull is built from a list of measured and predicted phases of these elements, in the same method. Most of those were relaxed by a learned potential and then loosely by DFT, which in a few left the potential's cell as it was.", "In our tests the cohesive energies of 22 transition metals missed by 0.4 eV per atom on average, and a compound carries its elements' errors in proportion.", "The states at the Fermi level are averaged over about 0.1 eV.", "A label such as Nb1 counts that element's sites, in the structure's order.", "The formation energy is relative to ω-Zr (lower in r²SCAN than its usual form) and bcc Nb."], "values": {"formation_energy_eV_per_atom": 0.072, "energy_above_hull_meV_per_atom": 72, "cohesive_energy_eV_per_atom": 6.18, "band_gap_eV": 0.0, "states_at_fermi_level_per_eV_per_atom": 1.52, "unenhanced_sommerfeld_coefficient_mJ_per_K2_per_mol_of_atoms": 3.58, "density_g_per_cm3": 8.02, "volume_Å3_per_atom": 19.14, "magnetic_order": "none", "dimensions_of_bonding": 3, "is_polar": false, "nearest_neighbours_Å": {"Nb–Nb": 2.78, "Zr–Nb": 2.96}, "neighbours": {"Zr": "12 Nb (4 at 2.96, 4 at 2.98 and 4 at 3.30 Å) and 2 Zr at 3.36 Å", "Nb1": "10 Nb (4 at 2.78, 2 at 3.36 and 4 at 3.46 Å) and 4 Zr at 2.96 Å", "Nb2": "10 Nb (6 at 2.78 to 2.97 and 4 at 3.36 to 3.46 Å) and 4 Zr (2 at 2.98 and 2 at 3.30 Å)"}, "lowest_mixture_of_other_formulas": [{"formula": "Nb", "share_of_atoms": 0.75}, {"formula": "Zr", "share_of_atoms": 0.25}], "energy_above_that_mixture_meV_per_atom": 72}, "measured": ["Measured on Nb0.75Zr0.25 (alloy, bcc, Im-3m): Sommerfeld coefficient 8.9 mJ/(K²·mol of atoms).", "Measured on Nb0.75Zr0.25 (alloy, Im-3m): Sommerfeld coefficient 10.2 mJ/(K²·mol of atoms) (polycrystal, arc-melted, annealed at 1000 C).", "Measured on Zr0.25Nb0.75 (alloy): band gap 0 eV (metallic, no gap)."], "structure": {"cell": {"a": 3.357, "b": 4.88, "c": 9.347}, "sites": [["Zr", "2a", 0, 0, 0], ["Nb", "2c", 0.5, 0.5, 0], ["Nb", "4j", 0.5, 0, 0.263]], "relaxed_in": "r²SCAN", "before_relaxation": {"source": "a calculated one, made by putting other elements into a structure from the Materials Project or the Crystallography Open Database and relaxing it with the learned potential PET-OMat", "space_group": "Immm", "cell": {"a": 3.374, "b": 4.852, "c": 9.439}, "sites": [["Zr", "2a", 0, 0, 0], ["Nb", "2c", 0.5, 0.5, 0], ["Nb", "4j", 0.5, 0, 0.2622]]}}, "notes_on_the_results": {"notes": ["Another structure of this formula, one from Alexandria in space group Cmcm, lies 8 meV per atom above the crystal.", "No lower state came from starting with parallel or opposed spins."]}, "run_times": {"relaxation_and_ground_state": ["The learned potential PET-MAD, first guess at the structure, which DFT may not use (4 atoms): 18 s on 4 vCPUs (AMD EPYC).", "r²SCAN single point, 14 runs: from 4 s (4 atoms, 120 k-points, spin-polarised) to 12 s (4 atoms, 432 k-points, spin-polarised, light settings) on 4 vCPUs, summing to 1.9 min.", "r²SCAN single point (8 atoms, 216 k-points, spin-polarised, light settings): 2 s on one H100 GPU.", "r²SCAN single point (8 atoms, 240 k-points, spin-polarised, light settings): 6 s on 16 vCPUs (AMD EPYC).", "r²SCAN relaxation (4 atoms, 480 k-points, 5 steps): 10 s on 4 vCPUs (AMD EPYC).", "r²SCAN relaxation (4 atoms, 2,880 k-points, 8 steps): 18 s on 16 vCPUs (AMD EPYC).", "r²SCAN single point with band energies (4 atoms, 640 k-points, bands at 478 k-points): 9 s on 4 vCPUs (Intel Xeon 6975P-C).", "Together these used 16 vCPU-minutes and 2 s of an H100."]}}